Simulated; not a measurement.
{"formula": "Sr2NiPd3Sb4", "space_group": "P-4m2", "property": "Mössbauer parameters", "of": {"nucleus": "121Sb"}, "method": {"name": "r²SCAN", "program": "dft", "known_error": "In our tests its isomer shifts missed 16 measured ones by 0.5 mm/s on average, and its quadrupole couplings missed 83 measured ones of various elements, three of them Sb's, by 10% in the median."}, "notes": ["The parameters are for atoms at rest. Velocities are for the γ ray of 37.13 keV. The coupling is eQVzz, for the ground level's tabulated quadrupole moment Q of −543 mb (Stone, IAEA, INDC(NDS)-0833, 2021). A site's number counts its element's sites in the structure's order.", "The isomer shift is against InSb, from the density at the nucleus by a straight line that is fitted to the measured shifts of 16 sites. In our tests that line put InSb itself at +0.47 mm/s, and not at zero. How well it ranks similar crystals hasn't been tested.", "Spin–orbit coupling is left out, which can move the gradients at and beside Sb. In our tests it moved some heavy elements' by next to nothing, and Bi's in Bi₂Se₃ by over half.", "Where the asymmetry is near 1, the signs and Vzz's axis say little."], "structure": {"cell": {"a": 4.618, "c": 10.748}, "sites": [["Sr", "2g", 0, 0.5, 0.2389], ["Ni", "1a", 0, 0, 0], ["Pd", "1b", 0.5, 0.5, 0], ["Pd", "2g", 0, 0.5, 0.6328], ["Sb", "1c", 0.5, 0.5, 0.5], ["Sb", "1d", 0, 0, 0.5], ["Sb", "2g", 0, 0.5, 0.8804]], "relaxed_in": "r²SCAN", "starting_structure": "a calculated one from the Alexandria database"}, "values": {"sites": {"Sb1": {"isomer_shift_mm_per_s": -0.86, "quadrupole_coupling_mm_per_s": 8.92, "Vzz_1e21_V_per_m2": -20.4, "asymmetry": 0, "Vzz_axis": "along c"}, "Sb2": {"isomer_shift_mm_per_s": -0.92, "quadrupole_coupling_mm_per_s": 9.39, "Vzz_1e21_V_per_m2": -21.4, "asymmetry": 0, "Vzz_axis": "along c"}, "Sb3": {"isomer_shift_mm_per_s": 1.59, "quadrupole_coupling_mm_per_s": 1.35, "Vzz_1e21_V_per_m2": -3.09, "asymmetry": 0.92, "Vzz_axis": "at right angles to c"}}, "mean_isomer_shift_mm_per_s": 0.35}, "ground_state": {"method": "r²SCAN", "program": "dft", "energy_above_hull_meV_per_atom": 26, "magnetic_order": "none"}, "notes_on_the_results": {"notes": ["By Löwdin's projections, Sb1's valence shell holds 1.63 s and 3.37 p electrons, of which the p orbital along the axis of Vzz holds 1.29 electrons, and the two across it 1.04 each on average; Sb2's valence shell holds 1.63 s and 3.37 p electrons, of which the p orbital along the axis of Vzz holds 1.29 electrons, and the two across it 1.04 each on average; Sb3's valence shell holds 1.52 s and 3.67 p electrons, of which the p orbital along the axis of Vzz holds 1.26 electrons, and the two across it 1.20 each on average. These counts move charge from anions to cations, so they compare only between sites with like neighbours, and to about 0.03 electron. In our tests such counts followed large changes of a gradient, but not always those of about 10%. In a few test crystals an s electron was worth about −19 mm/s of shift, and a p electron +1."]}, "run_times": {"this_property": ["r²SCAN single point with electric field gradients (10 atoms, 1,690 k-points): 36 s on 16 vCPUs (AMD EPYC).", "r²SCAN single point with electric field gradients (10 atoms, 784 k-points): 70 s on 4 vCPUs (AMD EPYC).", "r²SCAN single point (10 atoms, 384 k-points): 56 s on 4 vCPUs (AMD EPYC).", "Together these used 18 vCPU-minutes."]}}